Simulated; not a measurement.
{"material": "Zn0.67Mg0.33O with La on 8.33% of the cation sites and compensating vacancies on 4.17% of the cation sites, stress-free", "series": ["Zn0.67Mg0.33O with 4 X on cation sites and 2 cation vacancies, in a cell of 48 formula units, stress-free: the element X changes", "Zn0.67Mg0.33O with 2n La on cation sites and n cation vacancies, in a cell of 48 formula units, stress-free: the number n changes"], "method": "Plane-wave PAW DFT in our DFT code, with static nuclei, in a neutral periodic cell of 48 formula units, Zn26Mg16La4O48. Structures were searched with the learned potential PET-MAD, which also proposed the steps, and relaxed on r²SCAN+rVV10's forces at the k-point (¼, ¼, ¼). Values in r²SCAN, PBEsol and LDA are each relaxed again in that functional, on its own lattice, and HSE06's are single points on the r²SCAN+rVV10 structures. Energies, gaps and charges are taken on four k-points that include Γ, after a search for lower electronic states, which also tries spin in the main method, and in the others if the gap is narrow. A gap is between the last filled and the first empty level there, a defect's included. The smooth cutoff is centred at 570 eV, or 510 eV in HSE06. The cell's size and c/a are free, and it keeps its hexagonal or cubic shape. The cations are in one fixed quasi-random arrangement. Coordinations are Hoppe's effective ones, with their weighted bond lengths. PET-MAD tried each compensating vacancy or guest anion on each site in turn, separately in each stress-free phase. The layered structure is the wurtzite's own cell, relaxed with each column's mean buckling held at zero, so it needn't be a minimum. Rock salt and zinc blende have a quasi-random arrangement of their own. Two cells' levels are lined up by the mean electrostatic potential at their O atoms. There is no vibrational, surface or interface energy.", "known_errors": ["The checks against measurements give mean differences, for r²SCAN+rVV10 unless another method is named. Our marks were set beforehand. A value's is in brackets, and changes between compositions or stresses have to be within 50% of their size, with 80% going the right way.", "The lattice constant a, against AlScN and GaScN films: 0.8% off on 13 values (mark 1%); the changes are 31% off; 9 of 9 go the right way. This met our marks.", "The ratio c/a, against AlScN, AlBN, GaScN and ZnMgO films: 0.9% off on 20 values (mark 1.5%); the changes are 33% off; 12 of 12 go the right way. This met our marks.", "The HSE06 gap, against AlScN, AlBN, AlYN and ZnMgO films: 12% off on 13 values (mark 10%); the changes are 39% off; 7 of 8 go the right way. This missed our marks.", "The dopant's share past which rock salt is lower than wurtzite, against where it first appears in films: 33% off on 4 values (mark 25%). This missed our marks. It's 49% against 35 to 40% in AlScN, 37% against 58% in ZnMgO, and 19% against 30% in AlCrN.", "Other dopants weren't checked, nor the effects of vacancies or strain.", "VASP's r²SCAN+rVV10 differs by 1% on 7 energies (of 339 meV per formula unit on average).", "In undoped crystals, on 33 energies (of 350 meV per formula unit on average), the differences from the RPA are 3% for r²SCAN+rVV10, 5% for r²SCAN, 9% for PBEsol, 6% for LDA and 4% for HSE06.", "A doped cell's stress-free phases are searched twice, the second time harder. So a lower form may remain.", "Another quasi-random arrangement of the dopants changed 36 energies between phases by 5% on average, and 27 meV per formula unit at most."], "phases": {"wurtzite": {"search": "PET-MAD relaxed 209 starts, of which 167 kept this phase, and r²SCAN+rVV10 refined 13.", "lowest_sites_found": [{"what": "cation vacancy", "bonded_sites": ["O", "O", "O", "O"], "nearest_dopant_A": 3.3, "nearest_vacancy_A": 3.3}, {"what": "cation vacancy", "bonded_sites": ["O", "O", "O", "O"], "nearest_dopant_A": 3.2, "nearest_vacancy_A": 3.3}]}}, "run_times": ["one phase's search with PET-MAD, and its r²SCAN+rVV10 relaxations in our DFT code, 6 runs (94 atoms): 842 to 2,692 s each on 4 vCPUs (AMD EPYC).", "one route's r²SCAN+rVV10 relaxations and elastic bands in our DFT code, with starts and steps from PET-MAD (94 atoms): 633 s on 8 vCPUs (AMD EPYC).", "r²SCAN+rVV10 single points in our DFT code, with a search for lower electronic states and Bader charges (94 atoms): 322 s on 16 vCPUs (AMD EPYC).", "the phases, bands and saddle relaxed again in r²SCAN, in our DFT code, with steps from PET-MAD (94 atoms): 1,027 s on 8 vCPUs (AMD EPYC 9755).", "r²SCAN single points in our DFT code, with a search for lower electronic states (94 atoms): 128 s on 8 vCPUs (AMD EPYC 9755).", "the phases, bands and saddle relaxed again in PBEsol, in our DFT code, with steps from PET-MAD (94 atoms): 633 s on 8 vCPUs (AMD EPYC 9755).", "PBEsol single points in our DFT code, with a search for lower electronic states (94 atoms): 166 s on 8 vCPUs (Intel Xeon 6975P-C).", "the phases, bands and saddle relaxed again in LDA, in our DFT code, with steps from PET-MAD (94 atoms): 443 s on 8 vCPUs (AMD EPYC 9755).", "LDA single points in our DFT code, with a search for lower electronic states (94 atoms): 109 s on 8 vCPUs (AMD EPYC 9755).", "HSE06 single points in our DFT code, with a search for lower electronic states (94 atoms): 44 s on one H100."]}